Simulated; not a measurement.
{"title": "SF₆ breaking its S–F bond, on bare ZrN(100)", "sort": "an etchant's dissociation", "process": "chemical etching, by neutral molecules or atoms in a vacuum, with no ions, light or solvent", "equation": "the surface + SF₆(g) → 2 F (each on 1 Zr) + SF₄ (on 1 Zr), where S105–F110 is stretched by over a fifth, where the SF₄ is held only through its F, with no bond from its S to the surface", "notation": "A star marks an atom that is bound to the rest of the solid, a dot a dangling bond, and (g) one molecule or atom in the gas.", "surface": "bare ZrN(100).", "molecules": ["SF₆, sulfur hexafluoride"], "series": [{"series": "A molecule breaks one of its bonds on a bare surface (the surface: bare ZrN(100))", "what_changes": "the etchant", "here": "SF₆"}, {"series": "A molecule breaks one of its bonds on a bare surface (the etchant: SF₆)", "what_changes": "the surface and its site", "here": "bare ZrN(100)"}], "method": {"slab": "The slab was cut from the bulk crystal, with 4 atomic layers. The lowest 2 are held at the bulk's places. For this record DFT relaxed all but the 52 held atoms of the slab's 104 (Zr₅₂N₅₂), in a periodic cell of 11.67 by 11.67 Å at 90° (1.36 nm²) that is 25 Å high.", "dft": "Plane-wave PAW DFT, with a cutoff of 570 eV (around which the plane waves fade out), a 3×3 mesh of k-points centred on Γ, Gaussian smearing of 0.2 eV and a dipole correction. Each gas is one molecule in a box, at the same cutoff. Structures were converged on r²SCAN+rVV10's own forces, to 0.03 eV/Å unless a doubt says otherwise, by our optimiser, in which a learned potential only chooses the next point. Each energy is then a single point with a search for lower electronic states, magnetic ones included. The values in rev-vdW-DF2 and RPBE are such single points on r²SCAN+rVV10's structures, and not those methods' own minima or saddles. RPBE has no dispersion term, so can put a state that dispersion binds, as it does a large adsorbed molecule, far too high.", "search": "Paths were searched with the potential PET-MAD (PET-MAD-S 1.6, learned from r²SCAN without spin), with D3(BJ) added. From 3 choices of reacting atoms it relaxed 80 poses with the bonds half made, tried to climb from 2 of them to saddles, and drove the bonds from 10 other starts, and found 10 paths, repeats included. The choices were of these sorts: with only F drawn to Zr; with F drawn to Zr and S to N; with F drawn to Zr and S to Zr. One of the lowest paths was then tried in DFT. A lower path, or another reaction altogether, may exist. Any barrier between the gas and the path's start wasn't searched for in DFT. Beside those counts, a second search from 21 new starts, with another learned potential, offered DFT two further paths. The lowest product was sought from poses of the whole gas, and then by 658 relaxations in another learned potential, with the fragments set down at random sites or as in like cases' products. DFT relaxed 3 of the forms that those searches gave, and 3 more, built by rule from this or like cases' products. The times that are listed leave out those searches' runs on the potentials.", "zero_point_terms": "They are harmonic, from the vibrations of 17 atoms at and around the reacting bonds, with all the others held."}, "known_errors": ["This sort of step hasn't been checked against measurements. Where 17 saddles from the same search were set against experiments, mostly for small molecules on silicon and metals, r²SCAN+rVV10's energy from the gas was off by 0.38 eV on average (70% of their mean size), and too low in 16. In a related check of 14 measured bonds of H, O, Cl and I atoms to metals, r²SCAN+rVV10 overbound by a mean 12% (28% in the four with a halogen), where RPBE erred by 5%.", "In a random 44 steps with a whole barrier, a harder search from another seed moved that by a mean 0.04 eV (3%), and lowered no highest saddle by over 0.05 eV, but in two it found only a barrier 0.3 or 0.5 eV (5 or 48%) higher. Of eight with a partial or stray path, it lowered one by 1.05 eV (75% of those barriers' mean). Of 11 with no barrier, it gave a saddle in one. ", "Energies are electronic ones, extrapolated to no smearing, with no zero-point, thermal or entropy terms and no spin–orbit coupling. They hold for this slab and coverage, and the slab's size wasn't varied for this case."], "doubts": ["Some of these results are doubtful; see the notes after them."], "reacting_bonds": {"mechanism_searched": "One S–F bond parts. The halves were drawn towards open atoms of the surface, but are free to end anywhere, or to part further.", "site_and_mechanism": "with F drawn to Zr and S to N", "bonds_to_break": ["F106–S105"], "pairs_that_the_search_drew_together": ["Zr79–F106", "N92–S105"]}, "outcome": "No barrier was found along this path. DFT followed it downhill to the reacted state. It starts 0.79 eV below the reactants apart, with the gas's nearest atom 3.3 Å from one of the surface's. The lowest product found in which four of the gas's bonds have parted is 4 F (each on 1 Zr) + SF₂ (on 1 Zr). DFT also met a lower product, in which more of the gas's bonds have parted, for a reaction energy of -18.92 eV in r²SCAN+rVV10. A separate search gave no usable product with just one of the gas's bonds parted.", "values": [{"quantity": "barrier from the path's start to its end", "definition": "No saddle was found, in r²SCAN+rVV10. The other methods didn't test that.", "eV": {"r²SCAN+rVV10": 0.0}}, {"quantity": "reaction energy", "definition": "The energy of the path's end less that of the reactants apart. It's negative where the step releases energy. The product is the minimum in which this path ends, and may not be the lowest.", "eV": {"r²SCAN+rVV10": -7.19, "rev-vdW-DF2": -7.02, "RPBE": -6.39}, "agreement": "The slab's 2 methods with dispersion agree on the sign, and span 0.17 eV, or 2% of r²SCAN+rVV10's value. RPBE, without dispersion, has the same sign as r²SCAN+rVV10.", "zero_point_term_to_add_eV": {"r²SCAN+rVV10": -0.13}}, {"quantity": "reaction energy to the lowest product found", "definition": "The energy of a further splitting, to the lowest product of a separate search over sites and conformers, which a learned potential proposed and DFT relaxed. No path to that product was calculated. This case's series take this value. In it S105 is bonded to F109, F110 and Zr80; F106 is bonded to Zr79; F107 is bonded to Zr81; F108 is bonded to Zr84; F111 is bonded to Zr86.", "eV": {"r²SCAN+rVV10": -11.77, "rev-vdW-DF2": -11.24, "RPBE": -10.71}, "agreement": "The slab's 2 methods with dispersion agree on the sign, and span 0.53 eV, or 5% of r²SCAN+rVV10's value. RPBE, without dispersion, has the same sign as r²SCAN+rVV10."}], "notes": ["rev-vdW-DF2's values are less sure, since the program warned of the path's end (density in vacuum).", "RPBE's values are less sure, since the program warned of the path's end (density in vacuum)."], "states": {"about": "All of these are r²SCAN+rVV10's, unless a key names another method. An atom's number is its place in the cell, and a bonded neighbour is any atom within about 1.3 times the sum of the covalent radii, which at a saddle can be a mere contact. Energies count from the surface before the step, with any arriving gas far away. Where a molecule has no bound empty level, its LUMO is a state of its box. A d band's centre is taken from 10 eV below the Fermi level to 5 eV above. The dipole is the whole cell's, and is positive where its positive end is on top.", "in_order": [{"state": "the surface before the step", "is": "a minimum", "bonded_neighbours_Å": {"Zr79": "N66 2.17, N92 2.29, N104 2.29, N102 2.29, N101 2.29", "N92": "Zr80 2.29, Zr83 2.29, Zr84 2.29, Zr79 2.29, Zr58 2.34"}, "bader_charges_e": {"Zr79": 1.99, "N92": -1.93}, "work_function_eV": 2.3, "d_band_centres_from_the_fermi_level_eV": {"Zr79": 0.78}, "dipole_e_Å": 0.32}, {"state": "the arriving gas", "is": "a molecule of SF₆", "lengths_Å": {"F106–S105": 1.57}, "bonded_neighbours_Å": {"S105": "F107 1.57, F111 1.57, F109 1.57, F110 1.57, F106 1.57, F108 1.57", "F106": "S105 1.57"}, "bader_charges_e": {"S105": 4.15, "F106": -0.69}, "homo_lumo_gap_eV": {"r²SCAN+rVV10": 8.23}}, {"state": "the path's start", "is": "no minimum, but the point from which DFT's free relaxation began, as the potential's search placed it", "energy_eV": -0.79, "lengths_Å": {"F106–S105": 2.18, "Zr79–F106": 4.52, "N92–S105": 4.52}}, {"state": "the path's end", "is": "a minimum", "energy_eV": -7.19, "lengths_Å": {"F106–S105": 2.48, "Zr79–F106": 3.82, "N92–S105": 3.36}, "bonded_neighbours_Å": {"Zr79": "F110 2.16, N66 2.25, N101 2.27, N102 2.29, N104 2.30, N92 2.32", "N92": "Zr58 2.25, Zr80 2.30, Zr83 2.30, Zr84 2.31, Zr79 2.32", "S105": "F111 1.56, F109 1.56, F107 1.60, F110 2.02", "F106": "Zr80 2.03"}, "bader_charges_e": {"Zr79": 2.2, "N92": -1.85, "S105": 2.69, "F106": -0.76, "sum over the atoms from the gas": -1.59}, "work_function_eV": 2.94, "dipole_e_Å": -0.18, "other_bonds_since_the_reactants": "Zr79–F110, Zr80–F106 and Zr83–F108 formed, and S105–F108 parted"}]}, "structures": {"about": "Positions in Å of the reacting groups and the atoms that hold them, with the vacuum along +z. The minima and saddles are r²SCAN+rVV10's. The slab is periodic in its plane, so two bonded atoms may be printed a cell apart.", "the path's start": "Zr58 12.11 9.43 10.59; N66 9.88 8.98 10.67; Zr79 9.87 8.98 12.88; Zr80 11.67 11.66 12.95; Zr83 12.57 7.20 12.88; Zr84 14.36 9.88 12.84; N92 12.11 9.43 12.88; N101 7.63 8.53 12.92; N102 9.42 11.22 12.90; N104 10.32 6.74 12.92; S105 11.67 9.57 17.38; F106 11.81 11.38 16.18; F107 13.04 9.97 18.20; F108 12.78 8.35 16.19; F109 10.80 10.39 18.46; F110 10.07 9.08 16.48; F111 11.49 8.25 18.26", "the path's end": "Zr58 12.10 9.42 10.58; N66 9.87 8.98 10.64; Zr79 9.85 8.97 12.89; Zr80 11.67 11.67 13.00; Zr83 12.57 7.18 13.00; Zr84 14.38 9.88 12.77; N92 12.12 9.43 12.83; N101 7.62 8.53 12.88; N102 9.42 11.22 12.86; N104 10.32 6.73 12.86; S105 11.46 9.28 16.12; F106 11.78 11.48 15.02; F107 12.74 9.52 17.04; F108 12.60 7.40 15.02; F109 10.58 10.26 16.95; F110 9.77 8.95 15.06; F111 11.02 8.03 16.94"}, "notes_on_the_results": {"doubts": ["The program warned of the electronic state or energy of the lowest product (density in vacuum).", "The program warned of the lowest product in RPBE (density in vacuum).", "By the path's end, S105–F108 parted too. The search didn't ask for that, and the energies include it.", "The program warned of the electronic state or energy of the path's start (density in vacuum).", "The program warned of the electronic state or energy of the path's end (density in vacuum)."]}, "run_times": ["search for the step's paths with the learned potential PET-MAD and D3(BJ) (111 atoms): 679 s on 16 vCPUs (AMD EPYC).", "starts for a second search with the learned potential PET-MAD and D3(BJ) (111 atoms): 475 s on 8 vCPUs (AMD EPYC).", "searches for saddles and their ends with a learned potential, and not DFT (111 atoms): 88 s on one shared H100.", "single points on a second search's paths with the learned potential PET-MAD and D3(BJ) (111 atoms): 72 s on 4 vCPUs (AMD EPYC).", "r²SCAN+rVV10 relaxation, with the learned potential PET-MAD choosing the steps, 8 runs (104 to 111 atoms): 201 to 3,692 s each on 16 vCPUs (AMD EPYC, AMD EPYC 9755, Intel Xeon 6975P-C, Intel Xeon Platinum 8488C).", "r²SCAN+rVV10 single point, with a search for lower electronic states, 9 runs (104 to 111 atoms): 1,209 to 3,639 s each on 16 vCPUs (AMD EPYC, AMD EPYC 9755, Intel Xeon, Intel Xeon 6975P-C).", "r²SCAN+rVV10 relaxation of a molecule in the DFT code, with the learned potential PET-MAD choosing the steps (7 atoms): 19 s on 8 vCPUs (AMD EPYC).", "r²SCAN+rVV10 single point of a molecule in the DFT code, with a search for lower electronic states (7 atoms): 17 s on 8 vCPUs (AMD EPYC).", "r²SCAN+rVV10 search for saddles and their ends in the DFT code, with the learned potential PET-MAD choosing the steps (111 atoms): 1,238 s on 16 vCPUs (AMD EPYC).", "a run of the DFT code that needed more memory (111 atoms): 1,014 s on 16 vCPUs (Intel Xeon 6975P-C).", "r²SCAN+rVV10 single point, with a search for lower electronic states (111 atoms): 2,002 s on 32 vCPUs (Intel Xeon 6975P-C).", "rev-vdW-DF2 single point, with a search for lower electronic states, 3 runs (104 to 111 atoms): 598 to 1,013 s each on 16 vCPUs (AMD EPYC, AMD EPYC 9755, Intel Xeon).", "RPBE single point, with a search for lower electronic states, 3 runs (104 to 111 atoms): 442 to 1,212 s each on 16 vCPUs (AMD EPYC, AMD EPYC 9755, Intel Xeon).", "rev-vdW-DF2 single point of a molecule in the DFT code, with a search for lower electronic states (7 atoms): 13 s on 8 vCPUs (AMD EPYC).", "RPBE single point of a molecule in the DFT code, with a search for lower electronic states (7 atoms): 8 s on 8 vCPUs (AMD EPYC).", "r²SCAN+rVV10 force constants by finite differences in the DFT code, 2 runs (104 to 111 atoms): 3,748 to 6,092 s each on 16 vCPUs (AMD EPYC, Intel Xeon).", "r²SCAN+rVV10 force constants by finite differences in the DFT code (7 atoms): 94 s on 8 vCPUs (AMD EPYC)."]}